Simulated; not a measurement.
{"formula": "Ag", "space_group": "Fm-3m", "property": "Bader charges", "method": {"name": "r²SCAN, with Bader's analysis of the density", "program": "our DFT code", "known_error": "In our tests on over 100 crystals, our DFT code's and VASP's mean charges of an element differed by 0.01 e in the median, and by about 0.3 e at most, in perchlorates, where our DFT code's match a calculation with all the electrons."}, "notes": ["A Bader charge is not an oxidation state: in a salt it's usually smaller, and in an alloy it also counts how the atoms share the space.", "Our own script averages the atoms' charges, and gives any maximum of the density on a bond between two like atoms of a non-metal or metalloid to those atoms.", "Electrons between the atoms, as in an electride, count as an atom's unless the density has a maximum there."], "structure": {"cell": {"a": 4.105}, "sites": [["Ag", "4a", 0, 0, 0]], "relaxed_in": "r²SCAN", "starting_structure": "a calculated one from the Open Quantum Materials Database"}, "values": {"mean_charges_e": {"Ag": 0.0}, "mean_basin_volumes_Å3": {"Ag": 17.3}}, "ground_state": {"method": "r²SCAN", "program": "our DFT code", "energy_above_hull_meV_per_atom": 0, "magnetic_order": "none"}, "notes_on_the_results": {"notes": ["The remaining notes are on the crystal's structure and ground state.", "The crystal's relaxation began in space group R-3m with 1 atom in the primitive cell, and ended within 0.03 Å of the higher symmetry of space group Fm-3m."]}, "run_times": {"this_property": ["Our DFT code, r²SCAN single point with Bader charges (1 atom, 23×23×23 k-mesh): 4 s on 4 vCPUs (AMD EPYC)."]}}